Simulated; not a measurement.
{"formula": "Dy3NiGaS7", "space_group": "P6_3", "property": "magnetic ground state among collinear orders", "method": {"name": "r²SCAN", "program": "our DFT code", "known_error": "On insulators without a U in our tests, it told rightly whether a magnet has a net moment or is an antiferromagnet in 124 of 135, missed measured ordered moments by 0.4 μB on average, and gave an order to 9 of 22 that really have none. Its competing phases and elements may have used one too. Put on one zero, their energies agreed within 0.13 meV per atom in nine of ten, but about one magnetic run in fifty ended in another state."}, "notes": ["The moments are spins alone, and a site's is that within a sphere whose radius is about 0.4 of its atom's shortest bond.", "Dy is calculated as trivalent, with its 4f electrons held in the core, so their moment and levels are left out. Its PAW file is pslibrary's, regenerated with an added f projector that was set by agreement with VASP."], "caution": "Some of these results are doubtful; see the notes after them.", "structure": {"cell": {"a": 9.555, "c": 6.143}, "sites": [["Dy", "6c", 0.1564, 0.3763, 0], ["Ni", "2a", 0, 0, 0.3331], ["Ga", "2b", "1/3", "2/3", 0.4264], ["S", "2b", "1/3", "2/3", 0.7913], ["S", "6c", 0.0875, 0.5666, 0.2691], ["S", "6c", 0.1014, 0.2322, 0.5937]], "relaxed_in": "r²SCAN", "starting_structure": "a calculated one from the Materials Project"}, "values": {"magnetic_order_without_4f_moments": "antiferromagnetic", "kind_of_order_is_decided_in_this_method": true, "net_moment_without_4f_moments_μB_per_formula_unit": 0.0, "site_moments_without_4f_moments_μB": {"Ni": [1.36, -1.36]}, "list_of_orders": [{"order": "spins opposed in all of the Ni–Ni pairs at 3.08 Å and 2/3 at 9.55 Å", "energy_meV_per_magnetic_atom": -31}, {"order": "the ground state's order (spins opposed in all of the Ni–Ni pairs at 3.08 Å and none at 9.55 Å)", "energy_meV_per_magnetic_atom": -31}, {"order": "spins opposed in half of the Ni–Ni pairs at 3.08 Å and none at 9.55 Å", "energy_meV_per_magnetic_atom": -15.8}, {"order": "spins opposed in half of the Ni–Ni pairs at 3.08 Å and 2/3 at 9.55 Å", "energy_meV_per_magnetic_atom": -15.7}, {"order": "parallel spins", "energy_meV_per_magnetic_atom": 0}]}, "ground_state": {"method": "r²SCAN", "program": "our DFT code", "energy_above_hull_meV_per_atom": 1}, "notes_on_the_results": {"notes": ["By their coarse meshes of k-points, the list's energies can be several meV off.", "Spins are opposed in all of the Ni–Ni pairs at 3.07 Å. The spins form alternating (001) layers, 3.1 Å apart.", "This is the lowest state found from seven collinear starts. The list's distances and energies, per Ni, are from rougher runs with fewer k-points, on the structure relaxed from parallel spins. With the two compared states relaxed and with the full k-points, this state lies 32 meV per Ni below parallel spins. The order that is lowest in the list has no final run to set against this one, so the pattern of the opposed spins is in doubt. The list leaves out further states, from −1.3 up.", "Without a U, the gap in r²SCAN of a compound with moments on an open d shell can be several times too narrow."]}}